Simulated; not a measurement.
{"material": "amorphous Hf₀.₇Al₀.₃O₁.₅₉N₀.₁₈ on SiGe", "family": "amorphous insulators on silicon, germanium and other cubic channels", "design": {"channel": "SiGe", "host": "Hf", "guest": "Al", "share": 0.3, "nitrogen": 0.1}, "what": "one periodic stack of amorphous Hf₀.₇Al₀.₃O₁.₅₉N₀.₁₈ and SiGe(001), with two interfaces", "formula": "Al13Hf31Ge44N9O84Si44", "method": "A stack is periodic, with two abrupt interfaces on SiGe(001), and has no native oxide, interlayer, hydrogen or fixed charge. The insulator has just enough extra anions to take the electrons of the faces' cut bonds. The channel is an unstrained, ordered cell of eight atoms, and not a random alloy. The insulator was melted and quenched between the faces by the learned potential PET-MAD, with every mass set to 25 u, under restraints that keep the channel whole, its back bonds free of anions, the anions apart and the film unpolarised. Then r²SCAN relaxed it for up to about eight steps at one k-point, with the channel's inner planes held, and lined up the two sides by the potentials at their atoms. The insulator's edges are medians over 6 cells of the glass alone, which PET-MAD quenched and r²SCAN relaxed. They are from PBE0 with 1/ε∞ of exact exchange, in one snapshot of PET-MAD's zero-point and 300 K vibrations. The channel's edges are HSE06's at r²SCAN's lattice, with the valence edge raised as spin–orbit coupling raises r²SCAN's. The code is our DFT code, but for the channel's lattice and spin–orbit shift and the glass's ε∞, which are VASP's.", "check_against_measurements": {"summary": "This method failed its check, against internal photoemission from one group on 12 channels and photoemission from seven groups on silicon. Between channels, a change in the insulator's conduction edge over the channel's valence edge was 0.68 eV off (root mean square), where 0.5 was allowed and predicting no change gives 0.70. A change of insulator was 0.69 eV off for electrons, against 0.64, and 0.87 for holes, against 0.92. Without silica, both were about twice as far off as predicting no change. Against internal photoemission, the conduction edges of insulators other than silica lay 0.5 eV too low on silicon, on average, and 0.5 eV too high on germanium. Barriers for holes were 0.7 eV too high on average, and Al₂O₃'s and HfO₂'s on silicon 0.9 to 2.3 eV too high. Nine of the alloy channels weren't compared, SiGe among them. The channel's gap, which the barrier for electrons subtracts, is unchecked, as are the density, the permittivity and the bonds.", "properties": {}}, "caveats": ["The potential feels no long-range field, and it sets where the ions near the interface end up, and so the interface's dipole. Melting eight pairs again in r²SCAN moved their mean barriers by up to 0.7 eV, and the standard errors leave that out.", "A stack has a gap if r²SCAN gives it over 0.3 eV at its one k-point. The others are averaged in, and the mean is unsound if they are the majority.", "By our own rule, a cell is partly crystallised if its cations' strongest Bragg peak is over half a perfect crystal's. Glassy ones have 0.15 to 0.4 of it, and some lie between.", "The hybrid's gaps of these glasses can miss those of real films by about 2 eV either way. Silica's is 9.9 eV against a measured 8.9 (Afanas'ev and Stesmans, 2000)."], "this_stack": {"electron_barrier_ev": 1.984, "hole_barrier_ev": 2.606, "r2scan_gap_at_one_k_point_ev": 0.654}, "mean_of_all_stacks": {"electron_barrier_ev": 1.934, "hole_barrier_ev": 2.651, "percent_with_a_gap": 100.0}, "partly_crystallised": false, "strongest_bragg_peak_of_the_cations": 0.178, "mean_atom_of_the_channel_faces": {"bonds_to_insulator_anions": 1.938, "bonds_to_insulator_cations": 0.0, "bonds_along_the_face": 0.0, "share_with_under_four_bonds": 0.062}, "largest_force_left_ev_angstrom": 0.103, "quench_ps": 13.8, "structure_from_learned_potential": {"lattice_angstrom": [[11.106, 0.0, 0.0], [0.0, 11.106, 0.0], [0.0, 0.0, 30.185]], "sites_fractional": [["Si", 0.9898, 0.9561, 0.4665], ["Ge", 0.2828, 0.259, 0.4648], ["Si", 0.0279, 0.4954, 0.459], ["Ge", 0.24, 0.7063, 0.4617], ["Si", 0.5342, 0.0223, 0.4531], ["Ge", 0.7479, 0.2393, 0.4634], ["Si", 0.4905, 0.4795, 0.4612], ["Ge", 0.7582, 0.7649, 0.4557], ["Si", 0.1344, 0.3619, 0.4137], ["Ge", 0.3845, 0.1248, 0.4127], ["Si", 0.1279, 0.863, 0.4181], ["Ge", 0.3882, 0.6151, 0.4124], ["Si", 0.6264, 0.371, 0.4149], ["Ge", 0.8955, 0.1167, 0.4192], ["Si", 0.6245, 0.8761, 0.4087], ["Ge", 0.8801, 0.6117, 0.4169], ["Si", 0.0048, 0.2466, 0.3692], ["Ge", 0.2458, 0.9977, 0.3708], ["Si", 0.0027, 0.7449, 0.3701], ["Ge", 0.2484, 0.498, 0.3678], ["Si", 0.5038, 0.2521, 0.3674], ["Ge", 0.756, 0.0056, 0.3684], ["Si", 0.5013, 0.749, 0.3669], ["Ge", 0.7467, 0.4989, 0.369], ["Si", 0.1223, 0.125, 0.3219], ["Ge", 0.3778, 0.375, 0.3219], ["Si", 0.1223, 0.625, 0.3219], ["Ge", 0.3778, 0.875, 0.3219], ["Si", 0.6223, 0.125, 0.3219], ["Ge", 0.8778, 0.375, 0.3219], ["Si", 0.6223, 0.625, 0.3219], ["Ge", 0.8778, 0.875, 0.3219], ["Si", 0.0027, 0.0, 0.276], ["Ge", 0.2472, 0.25, 0.276], ["Si", 0.0027, 0.5, 0.276], ["Ge", 0.2472, 0.75, 0.276], ["Si", 0.5027, 0.0, 0.276], ["Ge", 0.7472, 0.25, 0.276], ["Si", 0.5027, 0.5, 0.276], ["Ge", 0.7472, 0.75, 0.276], ["Si", 0.1223, 0.375, 0.23], ["Ge", 0.3778, 0.125, 0.23], ["Si", 0.1223, 0.875, 0.23], ["Ge", 0.3778, 0.625, 0.23], ["Si", 0.6223, 0.375, 0.23], ["Ge", 0.8778, 0.125, 0.23], ["Si", 0.6223, 0.875, 0.23], ["Ge", 0.8778, 0.625, 0.23], ["Si", 0.0027, 0.25, 0.184], ["Ge", 0.2472, 0.0, 0.184], ["Si", 0.0027, 0.75, 0.184], ["Ge", 0.2472, 0.5, 0.184], ["Si", 0.5027, 0.25, 0.184], ["Ge", 0.7472, 0.0, 0.184], ["Si", 0.5027, 0.75, 0.184], ["Ge", 0.7472, 0.5, 0.184], ["Si", 0.1223, 0.125, 0.138], ["Ge", 0.3778, 0.375, 0.138], ["Si", 0.1223, 0.625, 0.138], ["Ge", 0.3778, 0.875, 0.138], ["Si", 0.6223, 0.125, 0.138], ["Ge", 0.8778, 0.375, 0.138], ["Si", 0.6223, 0.625, 0.138], ["Ge", 0.8778, 0.875, 0.138], ["Si", 0.0011, 0.0061, 0.088], ["Ge", 0.2443, 0.2556, 0.0918], ["Si", 0.9925, 0.5039, 0.0903], ["Ge", 0.2498, 0.7528, 0.0919], ["Si", 0.4993, 0.0029, 0.0907], ["Ge", 0.7491, 0.2534, 0.0867], ["Si", 0.5009, 0.4989, 0.0911], ["Ge", 0.7394, 0.7537, 0.0887], ["Si", 0.1166, 0.38, 0.0463], ["Ge", 0.3885, 0.1454, 0.0469], ["Si", 0.1334, 0.8823, 0.0447], ["Ge", 0.3771, 0.6247, 0.0458], ["Si", 0.6162, 0.3837, 0.0407], ["Ge", 0.8877, 0.1394, 0.0354], ["Si", 0.6067, 0.8763, 0.0405], ["Ge", 0.8649, 0.6274, 0.0408], ["Si", 0.0411, 0.26, 0.9872], ["Ge", 0.2471, 0.0446, 0.9986], ["Si", 0.02, 0.7394, 0.0047], ["Ge", 0.2162, 0.5315, 0.0016], ["Si", 0.5203, 0.2422, 0.9935], ["Ge", 0.7253, 0.0181, 0.9948], ["Si", 0.4862, 0.7398, 0.9937], ["Ge", 0.7014, 0.5321, 0.9863], ["O", 0.7209, 0.1519, 0.8079], ["O", 0.1343, 0.1471, 0.9787], ["O", 0.088, 0.6382, 0.8661], ["O", 0.5307, 0.9998, 0.7773], ["O", 0.8466, 0.3051, 0.696], ["N", 0.8727, 0.866, 0.4774], ["O", 0.131, 0.8946, 0.8989], ["Al", 0.0908, 0.3017, 0.5311], ["O", 0.9279, 0.8339, 0.8633], ["Hf", 0.9432, 0.9265, 0.9189], ["O", 0.868, 0.1281, 0.6301], ["Hf", 0.5264, 0.6729, 0.8912], ["Al", 0.4318, 0.9726, 0.5495], ["O", 0.6254, 0.0536, 0.6419], ["O", 0.9833, 0.7292, 0.7914], ["O", 0.1446, 0.6877, 0.5864], ["Al", 0.3865, 0.9977, 0.8013], ["O", 0.119, 0.6012, 0.4767], ["O", 0.2897, 0.7703, 0.8533], ["Hf", 0.5754, 0.513, 0.7913], ["O", 0.9224, 0.6509, 0.5401], ["Hf", 0.3308, 0.8279, 0.7085], ["Hf", 0.3111, 0.7613, 0.5788], ["O", 0.2245, 0.3429, 0.7586], ["O", 0.3639, 0.0107, 0.8595], ["O", 0.4235, 0.4588, 0.696], ["Hf", 0.3217, 0.8826, 0.9062], ["O", 0.7326, 0.805, 0.6745], ["Al", 0.6878, 0.9942, 0.7905], ["Hf", 0.961, 0.8496, 0.7355], ["O", 0.4862, 0.8339, 0.5715], ["O", 0.3554, 1.0, 0.6813], ["O", 0.9526, 0.838, 0.9739], ["N", 0.218, 0.1915, 0.5176], ["O", 0.6517, 0.392, 0.7433], ["O", 0.3029, 0.6905, 0.5153], ["Hf", 0.7604, 0.24, 0.7496], ["Hf", 0.1056, 0.8025, 0.8405], ["Al", 0.341, 0.7078, 0.799], ["Hf", 0.9675, 0.1688, 0.6835], ["Al", 0.653, 0.2375, 0.8517], ["O", 0.2037, 0.6046, 0.7904], ["O", 0.8321, 0.5721, 0.8153], ["O", 0.4437, 0.1096, 0.5764], ["O", 0.7263, 0.7867, 0.5911], ["Al", 0.1587, 0.0483, 0.5481], ["O", 0.2915, 0.12, 0.7862], ["Hf", 0.8032, 0.7558, 0.8248], ["Hf", 0.2713, 0.5058, 0.7353], ["O", 0.0008, 0.4603, 0.751], ["Al", 0.6548, 0.7784, 0.7252], ["N", 0.0146, 0.3422, 0.9412], ["N", 0.101, 0.6333, 0.9773], ["O", 0.9757, 0.5572, 0.6243], ["N", 0.372, 0.3946, 0.4792], ["O", 0.2835, 0.7673, 0.646], ["Hf", 0.3706, 0.4793, 0.5435], ["Hf", 0.0508, 0.5514, 0.5639], ["Al", 0.8559, 0.1489, 0.5722], ["O", 0.4885, 0.2278, 0.8358], ["O", 0.2382, 0.4699, 0.9463], ["O", 0.6181, 0.6232, 0.7332], ["O", 0.8204, 0.992, 0.5682], ["O", 0.5996, 0.1147, 0.8907], ["N", 0.4518, 0.3444, 0.5744], ["Hf", 0.9752, 0.2525, 0.8826], ["O", 0.0862, 0.2071, 0.8319], ["Hf", 0.3322, 0.2909, 0.8097], ["O", 0.0019, 0.4221, 0.5063], ["O", 0.7019, 0.738, 0.5116], ["O", 0.6126, 0.1305, 0.9814], ["Hf", 0.5365, 0.041, 0.7046], ["O", 0.8903, 0.5862, 0.9188], ["Hf", 0.2997, 0.2488, 0.5841], ["O", 0.5179, 0.8602, 0.8974], ["O", 0.4883, 0.664, 0.8206], ["Hf", 0.1, 0.7094, 0.6555], ["Hf", 0.0188, 0.5476, 0.8065], ["Al", 0.4362, 0.3052, 0.6851], ["O", 0.519, 0.8528, 0.7089], ["O", 0.5308, 0.5498, 0.508], ["O", 0.5878, 0.6593, 0.9653], ["O", 0.9899, 0.1972, 0.5504], ["O", 0.9821, 0.434, 0.8587], ["O", 0.4371, 0.5267, 0.8965], ["Hf", 0.4221, 0.1613, 0.8981], ["Hf", 0.7917, 0.9573, 0.6368], ["O", 0.6484, 0.5887, 0.6207], ["Hf", 0.9713, 0.4517, 0.6869], ["O", 0.954, 0.0944, 0.9098], ["O", 0.9378, 0.8097, 0.615], ["O", 0.321, 0.8657, 0.7774], ["O", 0.2755, 0.9317, 0.5527], ["Hf", 0.1051, 0.1185, 0.7764], ["O", 0.3236, 0.2395, 0.6519], ["O", 0.9148, 0.9732, 0.689], ["O", 0.7986, 0.2886, 0.8758], ["O", 0.9448, 0.7034, 0.6939], ["O", 0.3285, 0.0362, 0.9441], ["O", 0.1343, 0.1085, 0.7051], ["O", 0.0495, 0.9711, 0.516], ["O", 0.1517, 0.5553, 0.6861], ["O", 0.053, 0.3125, 0.66], ["O", 0.3034, 0.3038, 0.8766], ["Hf", 0.5801, 0.2183, 0.5995], ["O", 0.7217, 0.2281, 0.5633], ["O", 0.6934, 0.462, 0.9347], ["O", 0.3834, 0.7706, 0.9558], ["O", 0.4159, 0.4429, 0.7868], ["O", 0.4726, 0.9627, 0.495], ["O", 0.7074, 0.9182, 0.8438], ["O", 0.7977, 0.5229, 0.6788], ["O", 0.9387, 0.1698, 0.7529], ["Al", 0.362, 0.4068, 0.9197], ["O", 0.4231, 0.6161, 0.5842], ["Hf", 0.7891, 0.4818, 0.8783], ["Hf", 0.8607, 0.8203, 0.5458], ["Al", 0.6421, 0.962, 0.8941], ["Hf", 0.0525, 0.528, 0.9207], ["O", 0.7526, 0.9526, 0.9373], ["N", 0.4477, 0.2875, 0.9477], ["Al", 0.2438, 0.1021, 0.6634], ["Hf", 0.6219, 0.4899, 0.6838], ["O", 0.5798, 0.3226, 0.6553], ["O", 0.1367, 0.8266, 0.7069], ["O", 0.063, 0.9458, 0.7876], ["O", 0.1863, 0.0979, 0.6058], ["O", 0.7055, 0.0832, 0.7275], ["O", 0.6457, 0.4065, 0.8369], ["O", 0.6898, 0.6554, 0.8682], ["N", 0.1947, 0.4087, 0.5629], ["Hf", 0.8163, 0.6751, 0.6396], ["N", 0.766, 0.8458, 0.7652], ["Hf", 0.5903, 0.6824, 0.5645], ["O", 0.3639, 0.6684, 0.7387], ["O", 0.6342, 0.1217, 0.4654], ["O", 0.4701, 0.196, 0.7229]]}, "structure_after_r2scan": {"lattice_angstrom": [[11.106, 0.0, 0.0], [0.0, 11.106, 0.0], [0.0, 0.0, 30.185]], "sites_fractional": [["Si", 0.9926, 0.9466, 0.47], ["Ge", 0.2798, 0.2573, 0.4669], ["Si", 0.0274, 0.4951, 0.4605], ["Ge", 0.2407, 0.7023, 0.4634], ["Si", 0.5312, 0.0166, 0.4551], ["Ge", 0.735, 0.2127, 0.4442], ["Si", 0.4873, 0.4763, 0.464], ["Ge", 0.7588, 0.7629, 0.458], ["Si", 0.1346, 0.3616, 0.4156], ["Ge", 0.3834, 0.1231, 0.4149], ["Si", 0.1288, 0.8585, 0.4198], ["Ge", 0.3904, 0.6143, 0.4142], ["Si", 0.62, 0.3725, 0.4139], ["Ge", 0.9115, 0.1096, 0.4196], ["Si", 0.6243, 0.8712, 0.4112], ["Ge", 0.8783, 0.6103, 0.4191], ["Si", 0.0068, 0.2492, 0.3688], ["Ge", 0.2453, 0.996, 0.3713], ["Si", 0.0011, 0.7431, 0.3709], ["Ge", 0.2494, 0.4974, 0.3685], ["Si", 0.499, 0.2486, 0.3671], ["Ge", 0.7529, 0.0033, 0.3694], ["Si", 0.5009, 0.7486, 0.3672], ["Ge", 0.7472, 0.4989, 0.369], ["Si", 0.1223, 0.125, 0.3219], ["Ge", 0.3778, 0.375, 0.3219], ["Si", 0.1223, 0.625, 0.3219], ["Ge", 0.3778, 0.875, 0.3219], ["Si", 0.6223, 0.125, 0.3219], ["Ge", 0.8778, 0.375, 0.3219], ["Si", 0.6223, 0.625, 0.3219], ["Ge", 0.8778, 0.875, 0.3219], ["Si", 0.0027, 0.0, 0.276], ["Ge", 0.2472, 0.25, 0.276], ["Si", 0.0027, 0.5, 0.276], ["Ge", 0.2472, 0.75, 0.276], ["Si", 0.5027, 0.0, 0.276], ["Ge", 0.7472, 0.25, 0.276], ["Si", 0.5027, 0.5, 0.276], ["Ge", 0.7472, 0.75, 0.276], ["Si", 0.1223, 0.375, 0.23], ["Ge", 0.3778, 0.125, 0.23], ["Si", 0.1223, 0.875, 0.23], ["Ge", 0.3778, 0.625, 0.23], ["Si", 0.6223, 0.375, 0.23], ["Ge", 0.8778, 0.125, 0.23], ["Si", 0.6223, 0.875, 0.23], ["Ge", 0.8778, 0.625, 0.23], ["Si", 0.0027, 0.25, 0.184], ["Ge", 0.2472, 0.0, 0.184], ["Si", 0.0027, 0.75, 0.184], ["Ge", 0.2472, 0.5, 0.184], ["Si", 0.5027, 0.25, 0.184], ["Ge", 0.7472, 0.0, 0.184], ["Si", 0.5027, 0.75, 0.184], ["Ge", 0.7472, 0.5, 0.184], ["Si", 0.1223, 0.125, 0.138], ["Ge", 0.3778, 0.375, 0.138], ["Si", 0.1223, 0.625, 0.138], ["Ge", 0.3778, 0.875, 0.138], ["Si", 0.6223, 0.125, 0.138], ["Ge", 0.8778, 0.375, 0.138], ["Si", 0.6223, 0.625, 0.138], ["Ge", 0.8778, 0.875, 0.138], ["Si", 0.0001, 0.007, 0.0886], ["Ge", 0.2431, 0.2568, 0.093], ["Si", 0.9905, 0.5055, 0.091], ["Ge", 0.2485, 0.7537, 0.0929], ["Si", 0.4985, 0.0039, 0.0918], ["Ge", 0.7486, 0.2534, 0.0875], ["Si", 0.499, 0.4996, 0.0924], ["Ge", 0.7384, 0.7544, 0.0897], ["Si", 0.1158, 0.3817, 0.048], ["Ge", 0.3871, 0.1457, 0.0487], ["Si", 0.1318, 0.8822, 0.046], ["Ge", 0.3749, 0.6246, 0.0475], ["Si", 0.6146, 0.3837, 0.043], ["Ge", 0.8866, 0.1394, 0.0358], ["Si", 0.606, 0.8775, 0.0421], ["Ge", 0.8641, 0.6298, 0.0419], ["Si", 0.0386, 0.2606, 0.9909], ["Ge", 0.2456, 0.045, 0.0019], ["Si", 0.019, 0.7402, 0.0065], ["Ge", 0.2154, 0.5308, 0.0035], ["Si", 0.5181, 0.2434, 0.9961], ["Ge", 0.7238, 0.0192, 0.9975], ["Si", 0.4871, 0.7398, 0.9975], ["Ge", 0.6978, 0.5341, 0.9914], ["O", 0.721, 0.1526, 0.8117], ["O", 0.1368, 0.152, 0.9838], ["O", 0.0849, 0.6398, 0.8684], ["O", 0.5241, 0.0015, 0.7817], ["O", 0.8427, 0.3053, 0.699], ["N", 0.8681, 0.8687, 0.4807], ["O", 0.1303, 0.8928, 0.9009], ["Al", 0.0855, 0.2983, 0.5319], ["O", 0.928, 0.8384, 0.8646], ["Hf", 0.9432, 0.9279, 0.9209], ["O", 0.8629, 0.1295, 0.6329], ["Hf", 0.5149, 0.6793, 0.8865], ["Al", 0.4297, 0.9705, 0.5524], ["O", 0.6194, 0.0552, 0.6471], ["O", 0.9798, 0.7294, 0.7939], ["O", 0.1458, 0.6779, 0.5896], ["Al", 0.3792, 0.9958, 0.805], ["O", 0.1193, 0.5988, 0.479], ["O", 0.2979, 0.7625, 0.8582], ["Hf", 0.5787, 0.51, 0.7914], ["O", 0.9254, 0.6537, 0.5418], ["Hf", 0.3235, 0.8281, 0.7107], ["Hf", 0.3087, 0.7582, 0.5812], ["O", 0.2187, 0.3452, 0.7628], ["O", 0.3615, 0.0085, 0.8632], ["O", 0.4153, 0.4587, 0.6982], ["Hf", 0.3192, 0.8822, 0.9105], ["O", 0.7276, 0.8058, 0.6771], ["Al", 0.6833, 0.996, 0.7931], ["Hf", 0.9578, 0.8492, 0.738], ["O", 0.4852, 0.8324, 0.5742], ["O", 0.3483, 0.0021, 0.6866], ["O", 0.9521, 0.8378, 0.9751], ["N", 0.2132, 0.1873, 0.5203], ["O", 0.649, 0.3922, 0.745], ["O", 0.3012, 0.6885, 0.5178], ["Hf", 0.7567, 0.2389, 0.7524], ["Hf", 0.1067, 0.8018, 0.8422], ["Al", 0.3373, 0.7059, 0.8004], ["Hf", 0.9635, 0.1706, 0.6857], ["Al", 0.651, 0.2384, 0.855], ["O", 0.2004, 0.6055, 0.7936], ["O", 0.8279, 0.5746, 0.8192], ["O", 0.439, 0.1072, 0.5799], ["O", 0.7242, 0.7826, 0.5937], ["Al", 0.1596, 0.0438, 0.5506], ["O", 0.2854, 0.1191, 0.7908], ["Hf", 0.8002, 0.7592, 0.8277], ["Hf", 0.2649, 0.5064, 0.7371], ["O", 0.9957, 0.4625, 0.7538], ["Al", 0.6496, 0.7796, 0.7275], ["N", 0.0139, 0.3425, 0.9446], ["N", 0.0995, 0.632, 0.98], ["O", 0.9693, 0.5549, 0.6265], ["N", 0.3703, 0.3914, 0.4825], ["O", 0.278, 0.7701, 0.6484], ["Hf", 0.364, 0.4783, 0.546], ["Hf", 0.0462, 0.5474, 0.5662], ["Al", 0.8492, 0.1483, 0.5749], ["O", 0.4902, 0.2286, 0.8383], ["O", 0.2387, 0.4714, 0.948], ["O", 0.6133, 0.6237, 0.734], ["O", 0.8162, 0.9903, 0.5725], ["O", 0.5955, 0.1157, 0.8944], ["N", 0.4434, 0.3443, 0.5786], ["Hf", 0.967, 0.2513, 0.8869], ["O", 0.0718, 0.1983, 0.8362], ["Hf", 0.3373, 0.2914, 0.81], ["O", 0.9984, 0.4212, 0.5074], ["O", 0.7007, 0.7362, 0.514], ["O", 0.613, 0.1338, 0.9856], ["Hf", 0.5275, 0.0435, 0.709], ["O", 0.8901, 0.5876, 0.9219], ["Hf", 0.2924, 0.2482, 0.5866], ["O", 0.5163, 0.8618, 0.9021], ["O", 0.4883, 0.665, 0.8192], ["Hf", 0.094, 0.7106, 0.6572], ["Hf", 0.0124, 0.5477, 0.8096], ["Al", 0.4308, 0.3054, 0.6877], ["O", 0.5128, 0.8554, 0.7133], ["O", 0.5288, 0.546, 0.5106], ["O", 0.5903, 0.657, 0.9725], ["O", 0.9802, 0.2008, 0.5523], ["O", 0.9779, 0.4324, 0.8619], ["O", 0.4429, 0.5282, 0.9002], ["Hf", 0.4178, 0.1623, 0.8998], ["Hf", 0.7843, 0.9598, 0.6405], ["O", 0.642, 0.5879, 0.6233], ["Hf", 0.9656, 0.4532, 0.6895], ["O", 0.9561, 0.0974, 0.9183], ["O", 0.9379, 0.8053, 0.6183], ["O", 0.311, 0.8638, 0.7818], ["O", 0.2743, 0.9289, 0.5562], ["Hf", 0.0991, 0.1198, 0.7794], ["O", 0.32, 0.2364, 0.6546], ["O", 0.9076, 0.9739, 0.6924], ["O", 0.7913, 0.2892, 0.8818], ["O", 0.9399, 0.7017, 0.6968], ["O", 0.325, 0.0369, 0.9473], ["O", 0.1292, 0.1086, 0.7079], ["O", 0.0477, 0.9662, 0.52], ["O", 0.1446, 0.5567, 0.6889], ["O", 0.0511, 0.3146, 0.6639], ["O", 0.3045, 0.3068, 0.8772], ["Hf", 0.5728, 0.218, 0.6022], ["O", 0.7144, 0.2265, 0.5667], ["O", 0.6967, 0.4607, 0.9404], ["O", 0.3829, 0.775, 0.9611], ["O", 0.4167, 0.4451, 0.7885], ["O", 0.4691, 0.9638, 0.4981], ["O", 0.7037, 0.9204, 0.8469], ["O", 0.7916, 0.5227, 0.6813], ["O", 0.9335, 0.1707, 0.7554], ["Al", 0.3627, 0.408, 0.9212], ["O", 0.4204, 0.6145, 0.5867], ["Hf", 0.784, 0.4843, 0.883], ["Hf", 0.858, 0.8197, 0.5487], ["Al", 0.6391, 0.9634, 0.8974], ["Hf", 0.0517, 0.5272, 0.923], ["O", 0.7514, 0.9556, 0.9402], ["N", 0.4436, 0.2863, 0.9502], ["Al", 0.2377, 0.1014, 0.6659], ["Hf", 0.6155, 0.4919, 0.6839], ["O", 0.5738, 0.3214, 0.6585], ["O", 0.1311, 0.8263, 0.7096], ["O", 0.0575, 0.9468, 0.7894], ["O", 0.1803, 0.0944, 0.6088], ["O", 0.6981, 0.0817, 0.7324], ["O", 0.6451, 0.4078, 0.8392], ["O", 0.6851, 0.6597, 0.8723], ["N", 0.1904, 0.4053, 0.5645], ["Hf", 0.8123, 0.6747, 0.6422], ["N", 0.7601, 0.8462, 0.7683], ["Hf", 0.5869, 0.6806, 0.5659], ["O", 0.3569, 0.669, 0.7404], ["O", 0.6368, 0.1116, 0.4714], ["O", 0.4626, 0.2008, 0.728]]}, "definitions": "The barrier for holes is the channel's valence edge less the insulator's, and that for electrons is the insulator's conduction edge less the channel's. By our own rule, the glass's valence edge passes over one filled level for every 20 anions, which in oxides usually puts it 0.2 to 0.7 eV under the highest, and with nitrogen can put it further. Its conduction edge passes over up to as many empty levels that are spread over fewer than ten atoms.", "run_times": ["r²SCAN and HSE06 on the channel's crystal in our DFT code (8 atoms): 40 s on 16 vCPUs (AMD EPYC).", "melt, quench and vibrations of the glass with PET-MAD, 6 runs (110 atoms): 923 to 3,833 s each on 4 vCPUs (AMD EPYC, Intel Xeon).", "r²SCAN relaxation of the glass in our DFT code, 6 runs (110 atoms): 188 to 719 s each on 16 vCPUs (AMD EPYC, Intel Xeon).", "levels of the glass in our DFT code, once with HSE06 and twice with dielectric-dependent PBE0, 6 runs (110 atoms): 466 to 1,047 s each on 16 vCPUs (AMD EPYC, Intel Xeon).", "melt and quench of the insulator on the channel with PET-MAD, 10 runs (225 atoms): 589 to 947 s each on 16 vCPUs (AMD EPYC, Intel Xeon).", "r²SCAN relaxation of the stack in our DFT code, 10 runs (225 atoms): 193 to 536 s each on 16 vCPUs (AMD EPYC, Intel Xeon)."]}